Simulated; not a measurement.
{"formula": "La3CoO6", "space_group": "Cmc2_1", "property": "surface energy and band edges", "of": {"face": "(0 1 0)", "termination": "2 O, with O at 0.52 Å beneath it as cut"}, "method": {"name": "r²SCAN+U (U = 2.3 eV on Co) on a slab", "program": "dft"}, "notes": ["The cut isn't flat, but goes round some atoms.", "The cut breaks 18.7 La–O (2.40 to 2.58 Å) bonds per nm², for the two new faces together.", "In the slab, the orbitals that have a U started from the crystal's own filling. The free atoms were slightly shaken. The outer ions' other fillings weren't searched, and one may lie lower.", "The slab is bare and stoichiometric. A learned potential (PET-OMat) chose its cut and starting positions, from which r²SCAN+U relaxed it.", "The remaining notes are on the crystal's structure and ground state.", "In our tests on oxides, the gap in r²SCAN with a U missed measured ones by 0.5 eV on average, and was about as often too wide as too narrow.", "r²SCAN+U can choose the wrong magnetic order, or give one to a crystal that really has none."], "caution": "Some of these results are doubtful; see the notes after them.", "values": {"surface_energy_J_per_m2": null, "ionisation_energy_eV": null, "electron_affinity_eV": null}, "structure": {"cell": {"a": 9.418, "b": 11.808, "c": 5.691}, "sites": [["La", "4a", 0, 0.1055, 0], ["La", "8b", 0.1972, 0.3898, 0.0411], ["Co", "4a", 0, 0.3144, 0.5754], ["O", "4a", 0, 0.2847, 0.2601], ["O", "4a", 0, 0.4524, 0.7223], ["O", "8b", 0.1514, 0.2403, 0.7472], ["O", "8b", 0.1593, 0.012, 0.2746]], "relaxed_in": "r²SCAN+U (U = 2.3 eV on Co)", "starting_structure": "a calculated one from the Open Quantum Materials Database", "slab": {"atoms": 40, "thickness_A": 11.8, "surface_cell": {"a": 5.69, "b": 9.42, "gamma": 90.0}}}, "ground_state": {"method": "r²SCAN+U", "program": "dft", "energy_above_hull_meV_per_atom": 9, "magnetic_order": "ferromagnetic"}, "notes_on_the_results": {"notes": ["Those differ slightly, which adds to the error of any difference between the runs, and can by itself fail a check.", "The slab, or the cell that it's set against, may not have kept the crystal's state of spins and orbitals. More than 3.5 Å below the face, neighbouring atoms move 1.6 Å against each other as the slab relaxes, so it may no longer be a piece of this crystal. So its figures are unreliable, and none is given as a value."], "on_the_method": {"known_error": "None applies, since it gives no value."}}, "run_times": {"this_property": ["The learned potential PET-OMat, first guess at the structure, which DFT may not use (20 atoms): 9 s on 4 vCPUs (AMD EPYC).", "The learned potential PET-OMat, screening and relaxations of candidate slabs, 4 runs: from 59 s (at most 96 atoms, 1 face) to 7.0 min (at most 96 atoms, 12 faces) on 16 vCPUs (AMD EPYC), summing to 13 min.", "r²SCAN+U relaxation in a fixed cell, 6 runs (spin-polarised): from 38 s (20 atoms, 60 k-points, 5 steps) to 3.0 min (40 atoms, 6 k-points, cell with vacuum, 16 steps) on 16 vCPUs (AMD EPYC), summing to 12 min.", "r²SCAN+U single point, 3 runs (20 atoms, spin-polarised): from 50 s (48 k-points) to 59 s (60 k-points) on 4 vCPUs (AMD EPYC), summing to 2.7 min.", "r²SCAN+U single point, 5 runs (spin-polarised, cell with vacuum): from 25 s (40 atoms, 6 k-points) to 98 s (60 atoms, 12 k-points) on 16 vCPUs (AMD EPYC), summing to 4.8 min.", "r²SCAN+U single point with band energies (60 atoms, 12 k-points, bands at 29 k-points, spin-polarised, cell with vacuum): 4.5 min on 16 vCPUs (AMD EPYC).", "r²SCAN+U single point with band energies (20 atoms, 36 k-points, bands at 1 k-point, spin-polarised): 41 s on 4 vCPUs (AMD EPYC).", "HSE06 single point with band energies (20 atoms, 36 k-points, bands at 3 k-points, spin-polarised): 77 s on 16 vCPUs (AMD EPYC).", "HSE06 single point (40 atoms, 6 k-points, spin-polarised, cell with vacuum): 70 min on 16 vCPUs (AMD EPYC).", "r²SCAN+U single point, with its SCF unconverged, 3 runs (120 atoms, 6 k-points, spin-polarised, cell with vacuum): 51 to 63 min each on 32 vCPUs (AMD EPYC), summing to 2.8 h.", "r²SCAN+U single point, out of memory, 3 runs (120 atoms, spin-polarised, cell with vacuum): from 13 s (6 k-points) to 80 s (32 k-points) on 32 vCPUs, summing to 1.8 min.", "r²SCAN+U single point (120 atoms, 6 k-points, spin-polarised, cell with vacuum): 42 min on 32 vCPUs (AMD EPYC).", "Together these used 142 vCPU-hours.", "These runs were for 5 cuts of its faces together."]}}